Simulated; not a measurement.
{"film": "amorphous InGaZnO₄ (cooled at 3 K/ps)", "defect": "one H in an oxygen vacancy", "method": "Plane-wave PAW DFT in VASP 6.6.1, with the potentials In_d, Ga_d_GW, Zn, O and H, at 450 eV, in a periodic amorphous cell of about 72 metal atoms, made self-consistent at the one k-point (¼, ¼, ¼). Each run begins with a rough one in PBEsol, which in a charged cell gives a BRMIX warning, as it starts from neutral atoms. Every run is a single point at a structure that r²SCAN relaxed in our DFT code, in a cell that a learned potential had quenched. A defect's structure is a minimum from a search about one site. It needn't be the lowest there, nor its charge the stable one. The cell has one defect for about 100 O, and a uniform background cancels any charge. Its O are matched to the perfect film's by the least movement, which also names any vacant site, and a distance from the defect is from the nearest of that site and its H. r²SCAN and LAK are meta-GGAs, and HSE06 is a screened hybrid. A shift is a core electron's binding energy, as XPS sees it, less its element's mean in the perfect cell. An initial-state shift has no hole, and is that of the depth of r²SCAN's 1s level, for the metals too. A shift with the hole comes from the cost in total energy of taking an electron from one atom's O 1s, In 3d, Ga 2p or Zn 2p shell and out of the cell, while the valence electrons relax, without spin, and the atoms and the other core electrons are held. That cost less the 1s level's depth is set against its mean over eight O, or two atoms of that metal, drawn at random from the perfect cell, and the difference is added to the initial-state shift. A defect's cell is aligned with the perfect one on the levels of the half of the atoms that lie furthest from the defect. The atoms described are any hydroxyl's O, the nearest metal to any H on metal and, where electrons are trapped, the nearby metal or pair of metals whose spheres gain most s electrons in r²SCAN. Beside an H, those must also match the metals that hold the electrons in our DFT code. If that leaves no O or no metal, the most changed one is added, which is that within 4 Å whose 1s level the defect moves most, up or down. In, Ga and Zn count as bonded to O within 2.65, 2.35 and 2.5 Å, and to H within 2.45, 2.2 and 2.25, and H to O within 1.3.", "film's_making": "The film is modelled by 8 cubic, periodic and stoichiometric cells of 168 atoms, with no surface and no hydrogen of their own. A learned potential cooled each from a melt, at 3 K/ps from 1,900 to 700 K, at no pressure. r²SCAN relaxed the cells to zero pressure, though a cube keeps a shear stress of about 1 GPa, and aged them: it put a vacancy (neutral, and +2) or a proton at each O, or a hydride beside each metal atom, relaxed, undid that and relaxed again, and kept any form that was over 0.04 eV lower with no O–O or metal–metal bond. A wider search can still find lower ones. A sputtered or ALD film isn't made so, and its structure may differ.", "known_errors": "An initial-state shift can have the wrong sign beside a defect: in our first 450 or so defects, r²SCAN's hole added 0.4 to 1.0 eV at a hydroxyl, and took 0.3 to 1.0 eV from a metal with trapped electrons, 0.2 ± 0.1 from a hydride's metal and 0.1 ± 0.2 from an O beside a vacancy. Beside a charged defect that was alone, with no free carriers, the shifts would be roughly 0.2 eV higher for each positive charge and lower for each negative one, which can be 100% of them, and that isn't added. The few drawn atoms leave the zero of the shifts with a hole unsure by about 0.04 eV, or 8% of a shift of 0.5 eV. In five defects' cells, a cutoff of 600 eV or four k-points moved r²SCAN's shifts by at most 0.01 eV, or 2% of their mean size. Between gases, such shifts were within about 5% of those of PySCF with all electrons, though each metal had only two or three gases. No larger cell was tried, and no second code has repeated a film.", "lab_check": "Against hydroxyls' measured O 1s shifts in eight crystalline hydroxides and oxyhydroxides, r²SCAN's were 14% (0.16 eV) off on average, mostly too small, which passes our bar of 25%. LAK's and HSE06's were 12% off. In amorphous InGaZnO₄, ZnGa₂O₄ and ZnAl₂O₄, seven separations of O 1s from a metal's line, less the same in that metal's own oxide, were 92% (0.23 eV) off in r²SCAN, which misses that bar, though the sources themselves scatter by 0.1 to 0.3 eV. The shifts of metal–metal bonds in GaSe and InSe had the right sign and were 33% too small, but are too few for a test. No shift at a vacancy or a hydride was checked.", "series": "XPS shifts: single H atoms in oxygen vacancies in amorphous InGaZnO₄ (cooled at 3 K/ps)", "cell": {"name": "cell 1, site 140", "atoms_with_no_defect": "In24 Ga24 Zn24 O96", "side_Å": 12.86, "film's_density_g/cm³": 5.88}, "charge": "+1", "hydrogen_is": "H on metal", "metals_about_the_vacant_site_in_the_perfect_film": "GaZn2", "atoms_within_4_Å_of_the_defect_or_described_below,_by_their_numbers_in_this_cell,_xyz_in_Å": "the vacant site: 0.05 0.31 -0.02; H 167: 0.00 0.00 0.00; Ga 41: 0.82 0.29 1.30; Zn 60: -1.19 1.88 -0.16; O 84: 0.06 1.67 -1.89; Zn 57: -1.12 -2.04 -0.15; O 151: -1.25 -1.23 -1.87; O 74: -1.62 1.33 1.72; O 162: 1.05 2.09 1.84; Ga 35: 1.98 1.37 -1.86; O 154: -2.10 -1.29 1.48; O 155: 0.67 -1.05 2.60; O 124: 2.68 -0.10 1.13; Ga 31: -0.90 0.35 -2.81; O 89: 2.49 -0.43 -1.74; O 144: 0.57 -3.14 0.25; O 163: -2.98 1.21 -0.62; Ga 29: -3.11 0.26 1.03; O 159: 2.81 2.24 -0.51; O 78: -0.97 3.79 -0.29; Ga 38: 3.57 -0.90 -0.27; Zn 52: -1.15 -1.26 3.31; In 18: 3.18 1.93 1.72; In 7: 1.96 -2.86 1.87", "about_this_form": ["The film doesn't go back once this defect is undone, so its changes include a lasting rearrangement."], "atoms": [{"line": "O 1s of atom 74", "is": "the most changed O within 4 Å", "neighbours_(and_how_many_O_each_metal_has)": "Ga at 1.96 Å (5 O), Zn at 2.00 Å (4 O), In at 2.08 Å (4 O)", "from_the_defect_Å": 2.62, "in_the_perfect_film": "Ga at 1.90 Å (4 O), Ga at 2.03 Å (5 O), In at 2.11 Å (4 O)", "moved_from_there_Å": 0.43, "initial-state_shift_in_r²SCAN_eV": -0.34, "of_which_the_change_from_the_perfect_film_eV": -0.33, "shift_with_the_hole_eV": {"r²SCAN": -0.52, "LAK": -0.53, "HSE06": -0.52}}, {"line": "Ga 2p of atom 41", "is": "the nearest metal to an H on metal", "neighbours": "O at 1.87, 1.89 and 1.91 Å; H at 1.56 Å; nearest metal In at 2.91 Å", "from_the_defect_Å": 1.53, "in_the_perfect_film": "O at 1.80, 1.84, 1.87 and 1.90 Å; nearest metal Zn at 2.83 Å", "moved_from_there_Å": 0.84, "initial-state_shift_in_r²SCAN_eV": 0.23, "of_which_the_change_from_the_perfect_film_eV": 0.45, "shift_with_the_hole_eV": {"r²SCAN": 0.05, "LAK": 0.05, "HSE06": 0.05}}], "other_atoms_within_4_Å": {"columns": "the atom (and its neighbours), its distance from the defect in Å, its initial-state shift in r²SCAN, and the change in that from the perfect film, in eV", "rows": ["Zn 60 (4 O and 1 H, was 4 O) 2.00 0.42 0.18", "O 84 (Ga2Zn2) 2.30 0.93 0.21", "Zn 57 (4 O) 2.33 0.48 0.43", "O 151 (InGaZn) 2.56 -0.20 0.02", "O 162 (In2Ga) 2.77 -0.02 -0.01", "Ga 35 (4 O) 2.87 0.05 0.02", "O 154 (GaZn3) 2.88 0.21 -0.05", "O 155 (InGaZn2) 2.88 0.35 -0.11", "O 124 (InGa2, was In2Ga) 2.90 -0.24 0.25", "Ga 31 (4 O) 2.94 0.16 -0.03", "O 89 (InGa2) 3.07 0.30 0.02", "O 144 (In2GaZn) 3.20 0.58 0.10", "O 163 (Ga2Zn) 3.21 0.20 -0.18", "Ga 29 (5 O) 3.29 -0.02 -0.28", "O 159 (InGaZn) 3.40 -0.57 -0.14", "O 78 (In2Zn2) 3.64 0.18 0.03", "Ga 38 (4 O) 3.69 -0.09 -0.03", "Zn 52 (4 O) 3.72 0.18 -0.19", "In 18 (6 O) 3.93 -0.28 -0.02", "In 7 (6 O) 3.94 0.44 -0.18"]}, "initial-state_shifts_in_r²SCAN_of_the_cell's_95_O": {"mean_change_from_the_perfect_film_of_the_12_within_4_Å_eV": -0.02, "greatest_eV": {"here": 0.93, "at_the_same_sites_in_the_perfect_film": 0.87}, "number_over_+0.8_eV": {"here": 2, "at_the_same_sites_in_the_perfect_film": 1}}, "rough_addition_to_the_shifts_beside_the_defect_if_it_were_alone,_with_no_background_or_free_carriers,_as_a_point_charge_in_the_film's_calculated_static_permittivity_eV": 0.2, "mean_seconds_for_one_hole_on_16_vCPUs,_with_the_last_two_starting_from_r²SCAN's_orbitals": {"the start in PBEsol": 340, "r²SCAN": 630, "LAK": 736, "HSE06": 3348}, "run_times": ["r²SCAN ground state, with core levels and field gradients, in VASP, 2 runs (168 atoms): 471 to 706 s each on 16 vCPUs (AMD EPYC, Intel Xeon).", "single points with a core hole in r²SCAN, then LAK, then HSE06, in VASP, 2 runs (168 atoms): 4,185 to 5,929 s each on 16 vCPUs (Intel Xeon).", "LAK ground state, with core levels and field gradients, in VASP (168 atoms): 607 s on 16 vCPUs (AMD EPYC).", "HSE06 ground state, with core levels and field gradients, in VASP (168 atoms): 4,542 s on 16 vCPUs (AMD EPYC)."]}